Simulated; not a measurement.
{"formula": "BaY2Se4", "space_group": "Pnma", "property": "orbital make-up of the electronic states", "method": {"name": "r²SCAN+rVV10, with Löwdin's projections of the states", "program": "our DFT code", "known_error": "In our tests on 61 crystals, our DFT code and VASP agreed within 0.05 eV on a centre and 1 point on a share nine times in ten, but another choice of orbitals often changes a share by 10 to 60% of itself, and typically moves a centre by 0.1 eV, or by 0.3 for an early metal's d and 0.7 for a metal's p."}, "notes": ["Our DFT code projects the states on free atoms' orbitals, made orthogonal by Löwdin's method, and our own script averages over energy, so counts and shares are approximate.", "A shell's centre is the mean energy of the middle 80% of its filled states, over all its element's atoms, and its marks are the means around their 10% and 90% points. Its count includes its share of the bonds, so a formally empty shell has one too.", "Energies are from the valence-band top, and states are counted down to −17 eV. A shell may have gaps between its marks, so its centre is a mean and needn't be a level. Weight in a distant band can pull a mark far out, and the centre too.", "The shares of the highest filled and the lowest empty state are means over any states that are degenerate with them. Those within 0.3 eV can differ, since a flatter band nearby can outweigh that state.", "The rest of the states lies in shells that aren't named, such as most elements' outer s, or in no orbital, as between the atoms. Most metals' empty p shells aren't projected on, so their neighbours' counts and shares take in part of that weight.", "The empty d shell of Ba is projected on for the shares, and not for the counts.", "The d shells of Ba and Y are wide enough to take in part of the neighbours' states, so their weight in the filled states can be too high.", "These states are calculated without spin–orbit coupling, which would split Ba 5p and Se 4p.", "The remaining notes are on the crystal's structure and ground state.", "The gap in r²SCAN+rVV10 is typically 20 to 30% too narrow, by our tests."], "values": {"filled_shells": {"Ba 5p": {"electrons_per_atom": 6.0, "centre_eV": -12.47, "lower_mark_eV": -13.1, "upper_mark_eV": -11.5}, "Y 4d": {"electrons_per_atom": 1.7, "centre_eV": null, "lower_mark_eV": null, "upper_mark_eV": -1.1}, "Se 4p": {"electrons_per_atom": 4.9, "centre_eV": -1.82, "lower_mark_eV": -3.1, "upper_mark_eV": -0.7}}, "shares_within_0.3_eV_of_the_valence_band_top_percent": {"Se 4p": 93, "Y 4d": 3, "Ba 5d": 1, "the rest": 2}, "shares_within_0.3_eV_of_the_conduction_band_bottom_percent": {"Y 4d": 56, "Ba 5d": 32, "Se 4p": 5, "the rest": 7}, "shares_of_the_highest_filled_state_percent": {"Se 4p": 96, "Y 4d": 2, "the rest": 2}, "shares_of_the_lowest_empty_state_percent": {"Y 4d": 56, "Ba 5d": 34, "Se 4p": 3, "the rest": 8}}, "structure": {"cell": {"a": 12.729, "b": 4.182, "c": 15.1}, "sites": [["Ba", "4c", 0.2408, 0.25, 0.1645], ["Y", "4c", 0.0648, 0.25, 0.3915], ["Y", "4c", 0.0795, 0.25, 0.9003], ["Se", "4c", 0.0855, 0.25, 0.5773], ["Se", "4c", 0.2935, 0.25, 0.8363], ["Se", "4c", 0.3733, 0.25, 0.5253], ["Se", "4c", 0.4762, 0.25, 0.2832]], "relaxed_in": "r²SCAN+rVV10", "starting_structure": "a calculated one from the Materials Project"}, "ground_state": {"method": "r²SCAN+rVV10", "program": "our DFT code", "energy_above_hull_meV_per_atom": 0, "magnetic_order": "none"}, "notes_on_the_results": {"notes": ["Part of Y 4d lies far down, among the s bands, which pull its lower mark down to −11.0 eV, and can pull its centre too, which comes out at −2.94 eV, so neither is given as a value.", "The highest energy at which Ba 5p holds most of the states is −12.21 eV, with no empty range between that and the next filled states."]}, "run_times": {"this_property": ["Our DFT code, r²SCAN+rVV10 single point with density of states, 2 runs (28 atoms, 54 k-points, 260-point k-mesh for the density of states): 1.9 to 2.1 min each on 16 vCPUs (AMD EPYC).", "Of these, the runs added for the analysis of the shells (methods run: r²SCAN+rVV10) used 33 vCPU-minutes.", "Of these, the runs added for the analysis of the band edges (methods run: r²SCAN+rVV10) used 30 vCPU-minutes.", "A calculation may also rest on runs that weren't added for it."]}}